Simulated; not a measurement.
{"formula": "Ti3NbMn2", "space_group": "P4/mmm", "property": "Bader charges", "method": {"name": "r²SCAN, with Bader's analysis of the density", "program": "our DFT code", "known_error": "In our tests on over 100 crystals, our DFT code's and VASP's mean charges of an element differed by 0.01 e in the median, and by about 0.3 e at most, in perchlorates, where our DFT code's match a calculation with all the electrons."}, "notes": ["Sites are numbered by element in the order of the structure's list, and are given only where an element's atoms differ by 0.05 e or more.", "A Bader charge is not an oxidation state: in a salt it's usually smaller, and in an alloy it also counts how the atoms share the space.", "Our own script averages the atoms' charges, and gives any maximum of the density on a bond between two like atoms of a non-metal or metalloid to those atoms.", "Electrons between the atoms, as in an electride, count as an atom's unless the density has a maximum there.", "The remaining notes are on the crystal's structure and ground state.", "r²SCAN can give a metal moments that are too large, or that the real one lacks, and can choose the wrong order."], "caution": "The crystal's structure or ground state is in some doubt; see the notes after the results.", "values": {"mean_charges_e": {"Ti": 1.05, "Nb": -0.6, "Mn": -1.28}, "charges_of_unlike_sites_e": {"Ti1": 1.16, "Ti2": 1.0}, "mean_basin_volumes_Å3": {"Ti": 10.8, "Nb": 21.8, "Mn": 17.3}}, "structure": {"cell": {"a": 3.001, "c": 9.859}, "sites": [["Ti", "1a", 0, 0, 0], ["Ti", "2g", 0, 0, 0.2981], ["Nb", "1d", 0.5, 0.5, 0.5], ["Mn", "2h", 0.5, 0.5, 0.1541]], "relaxed_in": "r²SCAN", "starting_structure": "a calculated one from the Alexandria database"}, "ground_state": {"method": "r²SCAN", "program": "our DFT code", "energy_above_hull_meV_per_atom": 36, "magnetic_order": "ferrimagnetic", "kind_of_order_is_decided_in_this_method": false}, "notes_on_the_results": {"notes": ["The remaining notes are on the crystal's structure and ground state.", "The magnetic order is undecided, since the lowest states are too close to rank with confidence."]}, "run_times": {"this_property": ["Our DFT code, r²SCAN single point with Bader charges (6 atoms, 972 k-points, spin-polarised): 67 s on 4 vCPUs (AMD EPYC)."]}}